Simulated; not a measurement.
{"title": "Selective deposition: the packing of a layer of SiMe(NMe₂)₃ [tris(dimethylamino)(methyl)silane] on bare Cu(111)", "series": [{"series": "Selective deposition: a layer of SiMe(NMe₂)₃ [tris(dimethylamino)(methyl)silane] on each surface", "what_changes": "the surface"}, {"series": "Selective deposition: a layer of each inhibitor on bare Cu(111)", "what_changes": "the inhibitor"}], "layer": "a layer of SiC₇H₂₀N₃ from SiMe(NMe₂)₃, held by C–Cu bonds", "equation": "SiMe(NMe₂)₃ → SiC₇H₂₀N₃* + ½ H₂", "notation": "A star marks what is bound to the surface.", "method": {"slab": "The slab was cut from the bulk crystal, with 4 atomic layers. The lowest 2 are held at the bulk's places. Its pattern was then repeated in a wider cell. For this record DFT relaxed all but the 54 held atoms of the slab's 108 (Cu₁₀₈), in a periodic cell of 13.08 by 13.08 Å at 120° (1.48 nm²) that is 27.5 Å high.", "dft": "Plane-wave PAW DFT, with a cutoff of 510 eV (around which the plane waves fade out), a 2×2 mesh of k-points shifted from Γ by 0.5 and 0.5 of a step, Gaussian smearing of 0.2 eV and a dipole correction. Each gas is one molecule in a box, at the same cutoff. Structures were converged on r²SCAN+rVV10's own forces, nearly always to 0.04 eV/Å, and to 0.1 unless a doubt says otherwise, by our optimiser, in which a learned potential only chooses the next point. Each energy is then a single point with a search for lower electronic states, magnetic ones included. The values in optB88-vdW, rev-vdW-DF2 and RPBE are such single points on r²SCAN+rVV10's structures, and not those methods' own minima or saddles. RPBE has no dispersion term, so can put a state that dispersion binds, as it does a large adsorbed molecule, far too high.", "form": "Its form is the product of a first reaction on the clean face: scission of one of its C–H bonds. Our rule on r²SCAN+rVV10's rates picked it as the likeliest to last, of the forms that were calculated. The hydrogen that it leaves on the face is taken to go as H₂, with no barrier calculated. The fragment may well go on to lose more, which this layer leaves out.", "search": "Molecules were added one at a time, from 405 starts in all, which the potential PET-MAD (PET-MAD-S 1.6, learned from r²SCAN without spin), with D3(BJ) added, relaxed and ranked. The molecules could change their sites, and evenly spaced starts were tried too. The best were also annealed from 450 K with a second learned potential. At each listed coverage DFT took a few steps from the best few of each search, and relaxed the lowest. A lower packing may exist."}, "known_errors": ["This method's transition states missed our check against measurements: r²SCAN+rVV10 put 18 of 19, mostly of small molecules on silicon and metals, lower against the gas than experiments do, and was off by 0.38 eV on average (76% of their mean size, or 3.7 decades in a rate at 250 °C), and rev-vdW-DF2 by 0.30 eV (59%). A second check judged r²SCAN+rVV10's mean errors by pass marks that we fixed beforehand. Its measurements are mostly of small molecules, and its desorptions mostly of weakly bound ones, near 200 K. The 55 free-energy barriers to desorption from metals were 22% off, mostly too high, which passes, but is no better than guessing one value for all (rev-vdW-DF2 was 30% off, mostly too low, and misses). Without Au and Ag r²SCAN+rVV10's error is 32%, which would miss. The 31 on bare oxides and graphite were 18% off, which passes (rev-vdW-DF2 was 29% off, and misses). The 20 prefactors of desorption were 1.5 decades off, mostly too high, which only just passes, but is no better than guessing one value for all. The 16 free-energy barriers to a first reaction on metals were 26% off, mostly too low, which misses (rev-vdW-DF2 was 26% off, mostly too low, and misses). The 14 free-energy barriers to a layer's decomposition on metals were 51% off, mostly too high, which misses, and is no better than guessing one value for all (rev-vdW-DF2 was 50% off, and misses). The worst was four times too high, in a perfect layer that left its fragments no free site, and 3 more layers gave no value. The 10 chances that a precursor reacts at a collision were 4.2 decades off, too high in 8, which misses, and is no better than guessing one value for all (rev-vdW-DF2 was 4.0 decades off, too high in 8, and misses). About half of those references are our estimates from the dose that saturates a face, whereas the calculation is for its best site. The 12 chances that H₂ or CH₄ reacts at a collision with a metal were 1.6 decades off, too high in 12, which passes (rev-vdW-DF2 was 1.0 decades off, too high in 10, and passes). The 43 full layers' densities were 27% off, which misses. On metals the outcome was right for 42 of 43 molecules that react on heating, and 18 of 27 that leave whole, which misses. Another 5 of its slowest cases hadn't ended. No rate was checked for a precursor of Mo, Ru or Hf, on a native oxide, or for any precursor on a layer.", "Of 30 random early layers that were searched again, twice as hard and from another seed, 28 (nine on conductors) were compared in r²SCAN+rVV10, as the other two had since been given another form. The full layer's count changed in 10 (36%), by one molecule in seven and by two in three, so its density is rough. At the same coverage the mean energy of adding moved by 0.05 eV on average (4% of its mean size), either way. The first molecule's moved by over 0.1 eV in five, and by 0.69 eV (32%) at most.", "Every molecule takes one form, that of the first on the clean face, and counts only if it lies about as close to the face as that. Later reactions, such as further bonds to the face or cross-links, are left out, as are the barriers to adding each molecule. The cell holds a whole number of molecules, so the density comes in steps of 0.67 per nm². A real layer has disorder and gaps that so small a cell can't show.", "Energies are electronic ones, extrapolated to no smearing, with no zero-point, thermal or entropy terms and no spin–orbit coupling. They hold for this slab and coverage, and the slab's size wasn't varied for this case.", "These are calculated steps on ideal slabs, and no forecast of whether or where a film grows, even where the methods agree. A rule that we built on such steps called 22 of 50 published cases of selective deposition rightly (44%), where always saying “no selectivity” gets 25."], "coverages": {"about": "An energy of adding is the equation's, for each molecule that was added since the row before, and is negative where that is favourable. Heights are those of each molecule's top atom above the clean face's four highest heavy atoms. The hidden share and the widest opening (a circle's diameter) are of the molecules' van der Waals spheres, seen from straight above. The spacing is the mean distance to the nearest molecule's foot. Charges are Bader's, for each molecule's largest fragment. All but the energies are r²SCAN+rVV10's.", "in_order": [{"molecules": 0, "per_nm2": 0.0, "dipole_e_Å": 0.01, "work_function_eV": 4.95}, {"molecules": 1, "per_nm2": 0.7, "energy_of_adding_eV": {"r²SCAN+rVV10": -0.23, "rev-vdW-DF2": 0.24, "optB88-vdW": 0.15, "RPBE": 2.32}, "bonds_to_the_face": {"C–Cu": {"for_each_molecule": 2.0, "mean_Å": 2.22}, "N–Cu": {"for_each_molecule": 1.0, "mean_Å": 2.2}}, "heights_Å": [6.7], "spacing_Å": 13.1, "hidden_share": 0.35, "widest_opening_Å": 6.7, "charge_e": -0.23, "dipole_e_Å": 1.11, "work_function_eV": 3.6}, {"molecules": 2, "per_nm2": 1.3, "bonds_to_the_face": {"C–Cu": {"for_each_molecule": 1.0, "mean_Å": 2.1}}, "heights_Å": [7.3, 7.3], "spacing_Å": 3.7, "hidden_share": 0.67, "widest_opening_Å": 5.2, "charge_e": -0.03, "dipole_e_Å": 1.23, "work_function_eV": 3.46}, {"molecules": 3, "per_nm2": 2.0, "is": "the full layer", "bonds_to_the_face": {"C–Cu": {"for_each_molecule": 1.0, "mean_Å": 2.09}}, "heights_Å": [7.3, 7.3, 7.6], "spacing_Å": 5.7, "hidden_share": 0.94, "widest_opening_Å": 1.5, "charge_e": -0.1, "dipole_e_Å": 1.36, "work_function_eV": 3.29}, {"molecules": 4, "per_nm2": 2.7, "is": "one more than the full layer", "bonds_to_the_face": {"C–Cu": {"for_each_molecule": 1.0, "mean_Å": 2.1}}, "heights_Å": [7.7, 7.7, 7.8, 7.9], "spacing_Å": 4.6, "hidden_share": 1.0, "widest_opening_Å": 0.2, "charge_e": -0.12, "dipole_e_Å": 1.51, "work_function_eV": 3.1}]}, "full_layer": {"criterion": "By our own criterion the layer is full once further molecules would each gain over 0.5 eV less than the first, on average. That is the least limit that we use.", "molecules": 3, "per_nm2": 2.0, "count_by_each_method_among_the_listed_coverages": {"r²SCAN+rVV10": 3, "rev-vdW-DF2": 4, "optB88-vdW": 4, "RPBE": 3}}, "values": [{"quantity": "the energy of adding the first molecule", "eV": {"r²SCAN+rVV10": -0.23, "rev-vdW-DF2": 0.24, "optB88-vdW": 0.15, "RPBE": 2.32}, "agreement": "The slab's 3 methods with dispersion disagree on the sign, and span 0.47 eV, or 204% of r²SCAN+rVV10's value. RPBE, without dispersion, has the opposite sign to r²SCAN+rVV10."}, {"quantity": "the mean energy of adding a molecule, up to the full layer", "eV": {"r²SCAN+rVV10": -0.19, "rev-vdW-DF2": 0.0, "optB88-vdW": -0.26, "RPBE": 1.82}, "agreement": "The slab's 3 methods with dispersion span 0.26 eV, or 137% of r²SCAN+rVV10's value. RPBE, without dispersion, has the opposite sign to r²SCAN+rVV10."}], "notes": ["On a 3×3 mesh of k-points, r²SCAN+rVV10 moves the first molecule's energy by -0.02 eV (7%).", "On a 3×3 mesh of k-points, r²SCAN+rVV10 moves the full layer's mean energy by -0.02 eV (9%)."], "structure": {"about": "The full layer as r²SCAN+rVV10 relaxed it, in Å, without the hydrogens on carbon. The vacuum lies along +z.", "cell_in_the_plane": [[13.08, 0.0], [-6.54, 11.33]], "molecules": ["Si -2.12 9.22 16.26; C -3.88 8.97 15.73; C -1.62 7.17 14.43; N -1.13 8.17 15.28; C 0.30 8.29 15.33; C -2.52 11.84 15.40; N -1.75 10.89 16.18; C -0.63 11.52 16.86; C -1.39 7.40 18.26; N -1.75 8.75 17.88; C -2.15 9.56 19.01", "Si 5.99 6.41 16.17; C 7.49 5.75 15.28; C 5.57 8.42 14.33; N 5.00 7.35 15.08; C 3.57 7.36 15.20; C 4.70 3.98 15.95; N 5.08 5.09 16.79; C 4.33 5.15 18.02; C 5.87 8.71 17.77; N 6.48 7.44 17.45; C 7.47 7.04 18.42", "Si 11.06 1.98 16.20; C 10.59 3.78 16.23; C 9.00 1.79 14.34; N 9.83 1.14 15.28; C 9.64 -0.28 15.36; C 13.61 2.93 15.54; N 12.67 1.84 15.64; C 13.33 0.55 15.60; C 9.71 0.90 18.39; N 10.97 1.20 17.74; C 12.08 1.21 18.67"], "atoms_of_the_face_that_they_are_bonded_to": "Cu 9.42 1.29 12.35; Cu -1.48 7.53 12.37; Cu 5.11 8.74 12.32"}, "notes_on_the_results": {"doubts": ["By r²SCAN+rVV10 this form wouldn't be taken up in 100 s at 100 Pa and then stay for a second, between 100 and 300 °C, so the layer may not form.", "At 200 °C, with the inhibitor at 100 Pa and what it gives off at 0.1 Pa, this layer's free energy is about 1.2 eV a cell above that of the clean face, by r²SCAN+rVV10 and a lone molecule's thermal terms. So it would fill only with more of the inhibitor, or less of that gas."]}, "run_times": ["search for a layer's packing with the learned potential PET-MAD and D3(BJ), 5 runs (139 to 263 atoms): 369 to 1,045 s each on 32 vCPUs (Intel Xeon).", "r²SCAN+rVV10 relaxation, with the learned potential PET-MAD choosing the steps, 3 runs (108 to 170 atoms): 111 to 468 s each on 16 vCPUs (AMD EPYC, Intel Xeon).", "r²SCAN+rVV10 single point, with a search for lower electronic states, 7 runs (108 to 232 atoms): 910 to 2,797 s each on 16 vCPUs (AMD EPYC, Intel Xeon).", "anneals by molecular dynamics, and relaxations with a learned potential, and not DFT, 4 runs (139 to 232 atoms): 140 to 191 s each on one shared H100.", "r²SCAN+rVV10 start of a relaxation, with the learned potential PET-MAD choosing the steps, 20 runs (139 to 232 atoms): 139 to 1,635 s each on 16 vCPUs (AMD EPYC, Intel Xeon).", "r²SCAN+rVV10 relaxation of a molecule in the DFT code, with the learned potential PET-MAD choosing the steps (32 atoms): 93 s on 16 vCPUs (Intel Xeon).", "r²SCAN+rVV10 single point of a molecule in the DFT code, with a search for lower electronic states (32 atoms): 83 s on 16 vCPUs (Intel Xeon).", "r²SCAN+rVV10 relaxation of a molecule in the DFT code, with the learned potential PET-MAD choosing the steps (2 atoms): 13 s on 8 vCPUs (AMD EPYC).", "r²SCAN+rVV10 single point of a molecule in the DFT code, with a search for lower electronic states (2 atoms): 14 s on 8 vCPUs (AMD EPYC).", "search for a layer's weakest molecule with the learned potential PET-MAD and D3(BJ) (201 atoms): 92 s on 16 vCPUs (AMD EPYC).", "rev-vdW-DF2 single point, with a search for lower electronic states, 6 runs (108 to 232 atoms): 425 to 1,941 s each on 16 vCPUs (AMD EPYC, Intel Xeon).", "optB88-vdW single point, with a search for lower electronic states, 6 runs (108 to 232 atoms): 437 to 2,137 s each on 16 vCPUs (AMD EPYC, Intel Xeon).", "RPBE single point, with a search for lower electronic states, 6 runs (108 to 232 atoms): 535 to 845 s each on 16 vCPUs (AMD EPYC, Intel Xeon).", "rev-vdW-DF2 single point of a molecule in the DFT code, with a search for lower electronic states (32 atoms): 61 s on 16 vCPUs (Intel Xeon).", "optB88-vdW single point of a molecule in the DFT code, with a search for lower electronic states (32 atoms): 26 s on 16 vCPUs (AMD EPYC).", "RPBE single point of a molecule in the DFT code, with a search for lower electronic states (32 atoms): 35 s on 16 vCPUs (Intel Xeon).", "rev-vdW-DF2 single point of a molecule in the DFT code, with a search for lower electronic states (2 atoms): 14 s on 8 vCPUs (AMD EPYC).", "optB88-vdW single point of a molecule in the DFT code, with a search for lower electronic states (2 atoms): 14 s on 8 vCPUs (AMD EPYC).", "RPBE single point of a molecule in the DFT code, with a search for lower electronic states (2 atoms): 7 s on 8 vCPUs (AMD EPYC).", "r²SCAN+rVV10 single point, with a search for lower electronic states, 3 runs (108 to 201 atoms): 2,111 to 3,568 s each on 32 vCPUs (Intel Xeon)."]}